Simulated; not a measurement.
{"material": "amorphous SiO₂/largely crystalline HfO₂ with an oxide layer of 50% Lu and 50% Sc", "family": "dipole layers between amorphous silica and largely crystalline hafnia", "design": {"dopant": "Sc", "codopant": "Lu", "share": 50}, "added_cations_1e14_per_cm2": {"Lu": 3.63, "Sc": 3.63}, "method": "Learned potentials made this structure. NEP89 quenched the two films, and PET-MAD relaxed them, and then, with every mass set to 25 u, melted the middle of the stack at 5000 K, held it at 3200 K for 4.5 ps, cooled it to 1400 K in 9 ps and then to 100 K, and relaxed it. r²SCAN at 500 eV (PAW, Γ point, dipole correction) then relaxed it for up to 12 steps, towards 0.12 eV/Å. Atoms tagged 0 stayed where the potentials put them, and those tagged 2 moved as one body. The undoped stacks' and crystalline oxides' values were calculated beforehand in the DFT code, with the same PAW files. A threshold shift is the vacuum step of a blank, which is the same stack with a layer of HfO₂, less this stack's.", "check_against_measurements": "This method missed its check: for six elements, differences between mean shifts were 0.32 V off, where 0.25 was allowed and predicting no change gives 0.44. That supports a large change's direction, and not its size. The other quantities are unchecked. No measured shift was compared for Lu. Measured with Sc alone, in other stacks: −0.05 V for a whole film of its oxide, with fixed charge taken out (Adachi et al., ECS Transactions 11(4), 157, 2007).", "limits": "There is no silicon channel, gate metal or fixed charge, and the layer was put at the interface by hand. The potentials have no explicit long-range electrostatics. PET-MAD's energies favour large dipoles more than r²SCAN's do, so it probably exaggerates differences between layers. The slab's free faces can set its gap. The melt's height is fixed by an assumed volume for each oxide, which the added thickness mostly repeats.", "note": "This is one small glass. Its step scatters from glass to glass by 0.6 to 1.2 V, depending on the layer, so only the mean of many is a prediction. A state's shares are as the DFT code divides it among the atoms, and another division would give other shares.", "zero_of_the_shifts": "The blank only adds HfO₂ to HfO₂, which should shift nothing, yet its vacuum step lies 0.26 ± 0.05 V from that of the stack with no layer, for an unknown cause. So the zero of these shifts is unsure by about that much, and those from the blank were mostly more negative than the measured ones. This layer's mean shift is negative from the blank and positive from the stack with no layer, so the calculation doesn't show which way it moves a threshold.", "threshold_shift_of_all_cells_V": {"mean": -0.151, "standard_error": 0.079, "cells": 128, "mean_from_the_stack_with_no_layer": 0.113}, "r2SCAN": {"vacuum_step_hafnia_less_silica_eV": -1.607, "slab_gap_eV": 3.734, "highest_filled_state_shares": {"Si": 0.04, "O": 0.86, "Hf": 0.01, "Sc": 0.0, "Lu": 0.1}, "lowest_empty_state_shares": {"Si": 0.01, "O": 0.37, "Hf": 0.43, "Sc": 0.19, "Lu": 0.0}, "threshold_shift_V": -0.368, "largest_force_left_eV_per_angstrom": 0.1, "dopants": {"Lu": {"effective_coordination_number": 4.84, "oxygen_bond_angstrom": 2.179, "share_of_its_oxygens_on_Si": 0.81, "share_of_its_oxygens_on_Hf": 0.19}, "Sc": {"effective_coordination_number": 5.02, "oxygen_bond_angstrom": 2.082, "share_of_its_oxygens_on_Si": 0.3, "share_of_its_oxygens_on_Hf": 0.75}}, "Si_O_Si_bridges": 37, "oxygens_on_one_Si": 22, "O_O_bonds": 0}, "structure_from_the_learned_potentials": {"cell_angstrom": [10.5, 10.5, 29.0], "elements": "Si Si O O O Si O Si Si O O Si O O Si O O O O O O Si O O Si Si Si Si O O O Si O O O O Si O Si O O O O O Si O O O Si O O Si O Si O O Si O O O Si O Si O O O O O Si O Si O O O O Hf O Hf O Hf O O Hf O Hf Hf O O Hf O O O Hf O Hf O Hf O O O Hf O Hf O Hf Hf O Hf O O O O O O O O O O O O Hf O O O O Hf Hf O O Hf O O O Hf Hf Hf O Hf O O Hf O O O Sc Sc O O O Lu O Lu Sc O O Sc O Lu Lu O O O O O", "tags": "01101100010001111011011010111101100111011111110010010011101000001100010021211111222212222112121221111122111221211121212122121212122221222111221111111111111111111111", "positions_angstrom": [[5.265, 9.789, 6.237], [7.545, 5.772, 9.3], [2.301, 8.082, 16.589], [4.364, 3.748, 6.642], [8.578, 5.182, 10.395], [9.958, 3.052, 12.805], [2.082, 4.79, 7.293], [4.171, 7.804, 8.251], [0.012, 1.104, 6.964], [5.155, 10.376, 10.322], [4.382, 6.175, 7.97], [0.307, 8.926, 5.973], [2.952, 1.602, 7.447], [8.291, 5.556, 15.759], [8.792, 9.035, 11.227], [8.31, 0.231, 15.401], [6.632, 6.789, 10.225], [5.263, 8.869, 7.615], [6.792, 2.019, 10.611], [2.346, 2.058, 19.647], [6.665, 4.502, 8.763], [3.7, 9.688, 10.387], [1.803, 2.925, 9.193], [0.81, 10.486, 6.076], [3.563, 6.953, 16.393], [8.231, 9.89, 6.21], [9.716, 6.099, 16.317], [6.694, 7.112, 11.84], [9.079, 4.361, 13.372], [0.494, 10.109, 18.139], [0.596, 0.721, 8.462], [4.521, 0.265, 13.939], [9.104, 1.709, 13.257], [3.448, 6.298, 5.601], [4.139, 8.991, 5.311], [8.273, 7.654, 12.148], [6.278, 0.572, 11.245], [3.66, 1.61, 14.37], [2.056, 1.378, 8.78], [2.829, 9.215, 11.617], [9.183, 8.346, 9.8], [3.387, 9.65, 13.886], [5.501, 0.722, 12.677], [6.542, 5.618, 12.64], [10.097, 4.58, 10.385], [7.559, 10.072, 11.224], [1.498, 8.148, 5.182], [10.365, 4.466, 8.769], [8.62, 1.686, 14.797], [6.758, 9.815, 5.551], [2.825, 8.132, 7.392], [6.072, 3.229, 9.724], [8.307, 6.558, 8.062], [2.994, 7.885, 5.785], [3.921, 8.208, 9.743], [2.764, 0.38, 9.782], [5.041, 4.785, 12.252], [8.932, 0.849, 6.601], [10.074, 9.599, 11.919], [9.318, 9.075, 5.283], [3.603, 5.219, 6.862], [0.397, 2.699, 6.854], [4.455, 2.186, 7.249], [5.073, 0.924, 6.412], [5.224, 3.972, 10.877], [10.04, 3.145, 11.177], [5.297, 2.321, 8.648], [10.45, 8.149, 7.391], [1.056, 3.74, 7.962], [5.571, 8.043, 12.414], [9.045, 8.014, 8.221], [8.076, 9.159, 7.643], [2.147, 5.727, 23.759], [7.097, 9.716, 18.015], [9.143, 5.727, 23.755], [7.14, 4.489, 14.544], [4.874, 7.823, 16.805], [5.35, 8.593, 18.556], [0.212, 6.222, 15.052], [7.492, 0.648, 19.659], [9.136, 2.917, 23.815], [2.142, 0.476, 23.765], [0.394, 1.768, 23.393], [0.398, 0.515, 21.809], [5.93, 3.262, 18.072], [9.149, 9.606, 22.295], [9.148, 0.478, 23.766], [0.393, 3.241, 22.006], [3.895, 7.016, 23.391], [5.809, 4.364, 16.137], [7.525, 1.81, 17.797], [5.644, 8.166, 23.818], [7.451, 5.621, 19.735], [5.64, 0.476, 23.751], [2.194, 8.906, 18.495], [7.403, 0.509, 21.808], [2.146, 4.354, 22.287], [7.591, 4.378, 18.197], [2.025, 4.959, 19.899], [5.667, 9.836, 20.215], [4.276, 3.23, 15.358], [5.54, 10.236, 15.063], [9.14, 4.352, 22.289], [7.381, 5.763, 21.809], [0.157, 5.88, 19.657], [3.951, 0.891, 19.799], [0.743, 7.684, 19.124], [5.638, 4.356, 22.291], [2.147, 2.918, 23.815], [5.916, 6.8, 19.177], [2.145, 8.169, 23.817], [4.072, 3.784, 18.539], [0.814, 10.341, 14.934], [5.731, 1.83, 19.61], [7.399, 8.487, 22.006], [9.23, 4.54, 20.202], [5.64, 5.724, 23.769], [9.035, 9.816, 20.127], [3.883, 0.507, 21.804], [0.589, 2.393, 17.982], [5.646, 9.598, 22.288], [5.637, 2.917, 23.815], [9.642, 7.711, 16.714], [3.896, 8.483, 21.998], [1.174, 7.964, 13.461], [3.89, 1.767, 23.385], [4.032, 5.695, 19.512], [3.892, 3.231, 21.99], [5.697, 4.543, 20.186], [7.394, 7.016, 23.393], [0.398, 8.487, 21.996], [0.399, 5.764, 21.804], [7.387, 3.237, 21.996], [0.547, 1.015, 19.608], [0.398, 7.02, 23.387], [2.146, 9.604, 22.289], [3.899, 5.76, 21.807], [6.645, 0.471, 16.425], [3.905, 10.143, 18.213], [8.848, 7.008, 19.434], [7.39, 1.77, 23.387], [9.15, 8.166, 23.818], [10.306, 5.182, 17.623], [3.585, 7.724, 19.374], [0.734, 8.383, 15.377], [9.481, 8.665, 18.524], [0.489, 5.58, 11.265], [7.214, 2.512, 14.887], [2.147, 10.05, 20.202], [10.178, 6.436, 12.933], [9.614, 2.487, 15.826], [3.553, 7.598, 13.072], [2.147, 3.694, 18.128], [3.611, 6.426, 14.906], [0.892, 2.76, 13.493], [9.202, 3.066, 17.911], [5.134, 1.929, 16.704], [1.138, 1.905, 15.392], [1.344, 10.044, 12.862], [5.197, 3.885, 13.613], [2.494, 3.379, 16.169], [3.237, 5.847, 17.561], [3.815, 5.732, 12.147], [9.178, 1.846, 19.667]]}, "structure_after_r2SCAN": {"cell_angstrom": [10.5, 10.5, 29.0], "elements": "Si Si O O O Si O Si Si O O Si O O Si O O O O O O Si O O Si Si Si Si O O O Si O O O O Si O Si O O O O O Si O O O Si O O Si O Si O O Si O O O Si O Si O O O O O Si O Si O O O O Hf O Hf O Hf O O Hf O Hf Hf O O Hf O O O Hf O Hf O Hf O O O Hf O Hf O Hf Hf O Hf O O O O O O O O O O O O Hf O O O O Hf Hf O O Hf O O O Hf Hf Hf O Hf O O Hf O O O Sc Sc O O O Lu O Lu Sc O O Sc O Lu Lu O O O O O", "tags": "01101100010001111011011010111101100111011111110010010011101000001100010021211111222212222112121221111122111221211121212122121212122221222111221111111111111111111111", "positions_angstrom": [[5.265, 9.789, 6.237], [7.554, 5.766, 9.291], [2.64, 8.558, 16.717], [4.364, 3.748, 6.642], [8.581, 5.176, 10.385], [10.309, 3.37, 12.863], [2.082, 4.79, 7.293], [4.171, 7.804, 8.251], [0.012, 1.104, 6.964], [5.343, 10.408, 10.276], [4.382, 6.175, 7.97], [0.307, 8.926, 5.973], [2.952, 1.602, 7.447], [8.633, 5.892, 15.821], [8.91, 9.056, 11.223], [8.767, 0.515, 15.524], [6.673, 6.819, 10.2], [5.263, 8.869, 7.615], [6.922, 2.057, 10.529], [2.842, 2.562, 19.688], [6.665, 4.502, 8.763], [3.87, 9.768, 10.357], [1.808, 2.922, 9.192], [0.81, 10.486, 6.076], [3.883, 7.41, 16.532], [8.231, 9.89, 6.21], [10.032, 6.527, 16.372], [6.824, 7.167, 11.799], [9.396, 4.644, 13.434], [0.924, 10.659, 18.242], [0.596, 0.721, 8.462], [4.803, 0.472, 14.012], [9.583, 1.972, 13.381], [3.448, 6.298, 5.601], [4.139, 8.991, 5.311], [8.377, 7.701, 12.099], [6.438, 0.638, 11.222], [3.939, 1.83, 14.476], [2.056, 1.378, 8.78], [3.163, 9.415, 11.713], [9.239, 8.414, 9.774], [3.713, 9.821, 14.024], [5.667, 0.854, 12.643], [6.75, 5.713, 12.628], [10.148, 4.74, 10.374], [7.781, 10.204, 11.266], [1.498, 8.148, 5.182], [10.365, 4.466, 8.769], [9.148, 1.957, 14.941], [6.758, 9.815, 5.551], [2.825, 8.132, 7.392], [6.103, 3.239, 9.714], [8.307, 6.558, 8.062], [2.994, 7.885, 5.785], [3.937, 8.261, 9.739], [2.836, 0.405, 9.776], [5.283, 4.814, 12.333], [8.932, 0.849, 6.601], [10.264, 9.35, 11.998], [9.318, 9.075, 5.283], [3.603, 5.219, 6.862], [0.397, 2.699, 6.854], [4.455, 2.186, 7.249], [5.073, 0.924, 6.412], [5.346, 3.992, 10.943], [10.261, 3.36, 11.242], [5.297, 2.321, 8.648], [10.45, 8.149, 7.391], [1.056, 3.74, 7.962], [5.768, 8.173, 12.362], [9.045, 8.014, 8.221], [8.076, 9.159, 7.643], [2.578, 6.313, 23.859], [7.491, 10.171, 18.094], [9.573, 6.312, 23.856], [7.541, 4.762, 14.583], [5.217, 8.249, 16.926], [5.754, 9.071, 18.637], [0.47, 6.651, 15.06], [7.91, 1.14, 19.729], [9.567, 3.503, 23.915], [2.572, 1.062, 23.865], [0.824, 2.354, 23.493], [0.828, 1.1, 21.91], [6.351, 3.724, 18.123], [9.58, 10.192, 22.396], [9.578, 1.064, 23.867], [0.824, 3.827, 22.107], [4.326, 7.602, 23.492], [6.195, 4.686, 16.144], [7.941, 2.249, 17.845], [6.075, 8.752, 23.919], [7.862, 6.115, 19.829], [6.071, 1.062, 23.852], [2.591, 9.424, 18.611], [7.833, 1.095, 21.909], [2.576, 4.94, 22.388], [7.995, 4.838, 18.307], [2.447, 5.45, 20.032], [6.083, 10.344, 20.305], [4.677, 3.47, 15.446], [5.931, 10.653, 15.114], [9.571, 4.938, 22.39], [7.811, 6.349, 21.909], [0.578, 6.37, 19.72], [4.396, 1.373, 19.879], [1.138, 8.2, 19.241], [6.068, 4.942, 22.392], [2.578, 3.504, 23.916], [6.322, 7.284, 19.255], [2.576, 8.754, 23.917], [4.54, 4.341, 18.58], [1.142, 10.644, 14.818], [6.158, 2.341, 19.692], [7.83, 9.073, 22.107], [9.646, 5.079, 20.317], [6.071, 6.31, 23.87], [9.442, 10.313, 20.215], [4.313, 1.093, 21.904], [0.977, 3.04, 18.255], [6.076, 10.184, 22.388], [6.068, 3.502, 23.916], [10.018, 8.14, 16.781], [4.326, 9.069, 22.099], [1.57, 8.196, 13.482], [4.32, 2.353, 23.485], [4.444, 6.21, 19.632], [4.322, 3.817, 22.091], [6.111, 5.069, 20.313], [7.825, 7.602, 23.493], [0.828, 9.073, 22.097], [0.83, 6.35, 21.904], [7.818, 3.822, 22.097], [0.981, 1.574, 19.711], [0.828, 7.606, 23.487], [2.577, 10.19, 22.39], [4.33, 6.346, 21.908], [7.072, 0.891, 16.463], [4.314, 10.609, 18.294], [9.253, 7.501, 19.487], [7.821, 2.356, 23.488], [9.58, 8.752, 23.919], [10.674, 5.671, 17.678], [3.99, 8.224, 19.487], [1.124, 8.712, 15.416], [9.891, 9.162, 18.6], [0.483, 5.872, 11.152], [7.737, 2.805, 15.056], [2.576, 10.581, 20.306], [10.457, 6.859, 12.883], [10.18, 2.738, 15.932], [3.815, 7.762, 13.148], [2.597, 4.227, 18.169], [3.888, 6.824, 15.068], [1.295, 3.208, 13.463], [9.607, 3.526, 17.964], [5.53, 2.292, 16.826], [1.686, 2.198, 15.234], [1.55, 10.187, 12.775], [5.602, 3.927, 13.672], [2.901, 3.69, 16.237], [3.504, 6.327, 17.708], [4.051, 5.769, 12.378], [9.566, 2.343, 19.749]]}, "run_times": ["melt and quench of 2 cells with the learned potential PET-MAD, 64 runs (164 atoms): 2,068 to 5,318 s each on 4 vCPUs (AMD EPYC, Intel Xeon).", "r²SCAN relaxation, 128 runs (164 atoms): 130 to 958 s each on 16 vCPUs (AMD EPYC, Intel Xeon).", "HSE06 single point, 4 runs (164 atoms): 495 to 709 s each on 16 vCPUs (AMD EPYC)."]}